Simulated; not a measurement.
{"formula": "Sr5V3O12F", "space_group": "P6_3/m", "property": "point defect", "of": {"defect": "Sr vacancy", "site": ["Sr", "4f", "1/3", "2/3", 0.0011]}, "method": {"name": "r²SCAN supercell at one k-point, searched from several starting structures in PBEsol, corrected for its size, and set against HSE06's band edges", "program": "VASP 6.6.1, with our DFT code for the band edges and the permittivity, and pydefect 0.10.1 for the correction"}, "notes": ["Only the nearest neighbours are listed, so longer bonds may be left out.", "The remaining notes are on the crystal's structure and ground state.", "In our tests on thirteen oxides of pentavalent V, the gap in r²SCAN was from 13% narrower than the measured one to 30% wider, and more often wider."], "caution": "Some of these results are doubtful; see the notes after them.", "values": {"stable_charges": null, "transition_levels": null, "formation_energy_with_fermi_level_at_valence_band_top_eV": null, "formation_energy_with_fermi_level_in_mid_gap_eV": null}, "structure": {"cell": {"a": 10.008, "c": 7.43}, "sites": [["Sr", "4f", "1/3", "2/3", 0.0011], ["Sr", "6h", 0.0097, 0.2494, 0.25], ["V", "6h", 0.3991, 0.3678, 0.25], ["O", "6h", 0.1656, 0.6825, 0.25], ["O", "6h", 0.5297, 0.1268, 0.25], ["O", "12i", 0.0918, 0.3411, 0.5675], ["F", "2a", 0, 0, 0.25]], "relaxed_in": "r²SCAN", "starting_structure": "a calculated one from the Materials Project"}, "ground_state": {"method": "r²SCAN", "program": "our DFT code", "energy_above_hull_meV_per_atom": 0, "magnetic_order": "none"}, "notes_on_the_results": {"notes": ["Charges from +2 to −2 were calculated, in a supercell of 84 atoms whose images lie 10.0 Å apart. There, at one mean-value k-point, away from Γ, VASP relaxed 31 defect structures with PBEsol, and then, with r²SCAN, the best at each charge that the defect held. A relaxation stops, often at its first step in the second functional, once it is predicted to gain under 4 meV more in the first or 8 meV in the second, and that gain is counted. One that runs out of steps may have up to 50 meV left. The size correction (after Kumagai and Oba) uses a static permittivity of 8.3 to 10.6 by axis. Of two sites it is on the one that is lowest at a charge of −2, by 0.59 eV in PBEsol. Its other charges were started only there, and on another site its levels may differ.", "The band edges are HSE06's, by our DFT code, 5.7 eV apart. Aligned by the mean electrostatic potential, HSE06's valence-band top lies 0.70 eV below r²SCAN's, and its conduction-band bottom 0.58 eV above r²SCAN's, whose gap is 4.38 eV with the supercell's settings. Unless it is said below, a deep level stays put while those edges move, so its depth changes by that edge's shift.", "The defect's levels aren't settled, since at a charge of +2 the whole cell rearranged.", "The study goes on without counting those runs of the defect, so none of the numbers below is settled. That leaves no calculated state at a charge of +2, though one there may be stable. It may lie far lower, so any formation energy below may be far too high, and any charge beyond those that were calculated is a guess. As the Fermi level rises through the gap, the defect's charge goes from 0 to −1, then −2. (0/−1) isn't settled: it comes out 1.20 eV above the valence-band top and 4.46 eV below the conduction-band bottom, but would move towards the trapped hole's level by as much as that one is too deep. The crossing (0/−2) doesn't depend on that, and lies 1.42 eV above the valence-band top. (−1/−2) lies 1.64 eV above the valence-band top and 4.02 eV below the conduction-band bottom: its hole traps itself on and around one O (one with 2 Sr and 1 V neighbours). That comes from the closed shell's own orbital, counted from the band edge, which avoids the self-interaction that spreads such a carrier. This level moves with that edge, so HSE06's shift is no part of its depth.", "At a charge of −2, its 9 nearest O (at first 2.56 to 2.97 Å away) move about 0.2 Å outwards. At a charge of 0, one O atom nearby moves 1.5 Å towards the site, and then has 1 O at 1.45 Å, while 2 other O atoms move 0.9 to 1.1 Å. At a charge of −1 the defect has the trapped hole. 55% of its orbital is on one O, with 35% in all on two more O nearby. The first O's bond to V, of 1.70 Å, lengthens by 0.06 Å, and its 2 bonds to Sr, of 2.46 to 2.57 Å, lengthen by 0.13 Å.", "Formation energy, not settled: 1.61 eV with the Fermi level in mid-gap (4.43 eV at the valence-band top and −4.05 eV at the conduction-band bottom), under the conditions of growth that favour the defect most, with a chemical potential, counted from the element at 0 K, of −6.49 eV for Sr, in equilibrium with O₂ gas at 1000 K and 1 bar, solid SrF₂ from the Materials Project and solid Sr₂V₂O₇ from the Materials Project. Under the conditions that favour it least, it costs 4.84 eV more. Where the energy is below zero, the defect would form until it had moved the Fermi level.", "At a charge of −1 the defect can capture an electron from the conduction-band bottom, which frees 4.02 eV. Its luminescence isn't settled, since its levels aren't, so these numbers are only for information. The atoms then move, by 3.2 amu^½ Å in mass-weighted distance, and give 0.82 eV to phonons, so the emission peaks at 3.20 eV. Of that relaxation, 0.30 eV is the correction for the cell's size, mostly for the ions' polarisation beyond it. The motion and its forces are only those within the cell. By the forces that set off that motion, the phonons' mean energy is 64 meV, and so the Huang–Rhys factor is 13. That makes the band 0.54 eV wide at half its height in the cold, and 0.59 eV at 300 K. The two states' parabolas cross 3.1 eV up, which is the classical barrier to capture without light. Any error in HSE06's gap passes into these energies.", "At a charge of +2, +1 and 0 at least one starting structure didn't settle, or rearranged the whole cell, and is left out. At a charge of 0 or above, the vacancy's holes can bond the anions around it in many ways. So further starting structures brought those anions together, or moved one towards the empty site. The most promising new structures, if any, were also relaxed in r²SCAN, and count where it finds them clearly lower. A still lower one isn't ruled out.", "These further numbers aren't settled. A state at a charge of +2 isn't counted, since the whole cell rearranged. If it is counted, then by r²SCAN's own states, at +2, 0, −1 and −2, without the trapped one, (+2/0) lies 1.07 eV above the valence-band top."], "on_the_method": {"known_error": "This sort of defect wasn't checked systematically, but donors' levels deeper than 0.1 eV were 0.4 eV from measured ones on average, and anion vacancies' 0.6 eV; formation energies were 0.5 eV off for Schottky and Frenkel pairs, nearly all in halides, and a like calculation of neutral oxygen vacancies was 0.8 eV off."}}, "run_times": {"this_property": ["Our DFT code, r²SCAN single point (42 atoms, 3×3×3 k-mesh): 19 s on 4 vCPUs (AMD EPYC).", "Our DFT code, HSE06 single point with band energies (42 atoms, 12 k-points, bands at 6 k-points): 4.7 min on 16 vCPUs (AMD EPYC).", "Our DFT code, r²SCAN single point with band energies (42 atoms, 36 k-points, bands at 4 k-points): 13 s on 16 vCPUs (AMD EPYC).", "Our DFT code, r²SCAN DFPT Γ-point phonons, permittivity and Born charges with their ground state (42 atoms, 3×3×3 k-mesh, further k-points of its own for the field's response): 3.0 min on 16 vCPUs (AMD EPYC).", "pydefect, finite-size charge corrections, 32 runs: 2 to 5 s each on 4 vCPUs, summing to 76 s.", "Its runs, timed or not, include those on the perfect crystal, and any on an element, but not those behind its hull of competing phases."]}}